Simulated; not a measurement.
{"formula": "CaCoRhGe2", "space_group": "I-4m2", "property": "Bader charges", "method": {"name": "r²SCAN, with Bader's analysis of the density", "program": "our DFT code", "known_error": "In our tests on over 100 crystals, our DFT code's and VASP's mean charges of an element differed by 0.01 e in the median, and by about 0.3 e at most, in perchlorates, where our DFT code's match a calculation with all the electrons."}, "notes": ["A Bader charge is not an oxidation state: in a salt it's usually smaller, and in an alloy it also counts how the atoms share the space.", "Our own script averages the atoms' charges, and gives any maximum of the density on a bond between two like atoms of a non-metal or metalloid to those atoms.", "Electrons between the atoms, as in an electride, count as an atom's unless the density has a maximum there.", "The remaining notes are on the crystal's structure and ground state.", "r²SCAN puts the magnetic metals Cr, Fe and Co too low in energy beside many of their compounds, so one that has been made can seem unstable, most of all where that element is among its competing phases."], "caution": "The crystal's structure or ground state is in some doubt; see the notes after the results.", "values": {"mean_charges_e": {"Ca": 1.41, "Co": -0.12, "Rh": -0.75, "Ge": -0.27}, "mean_basin_volumes_Å3": {"Ca": 13.2, "Co": 14.3, "Rh": 19.6, "Ge": 18.9}}, "structure": {"cell": {"a": 4.047, "c": 10.379}, "sites": [["Ca", "2a", 0, 0, 0], ["Co", "2c", 0, 0.5, 0.25], ["Rh", "2d", 0, 0.5, 0.75], ["Ge", "4e", 0, 0, 0.3719]], "relaxed_in": "r²SCAN", "starting_structure": "a calculated one from the Open Quantum Materials Database"}, "ground_state": {"method": "r²SCAN", "program": "our DFT code", "energy_above_hull_meV_per_atom": 24, "magnetic_order": "antiferromagnetic", "kind_of_order_is_decided_in_this_method": false}, "notes_on_the_results": {"notes": ["The remaining notes are on the crystal's structure and ground state.", "The magnetic order is undecided, since the lowest states are too close to rank with confidence. Only some starts reach its moments, and DFT often gives such a metal moments that the real one lacks, so this one's may not be real."]}, "run_times": {"this_property": ["Our DFT code, r²SCAN single point with Bader charges (10 atoms, 576 k-points, spin-polarised): 99 s on 16 vCPUs (AMD EPYC)."]}}